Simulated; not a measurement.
{"formula": "CaMg5S6", "space_group": "C2/m", "property": "band gap under pressure", "method": {"name": "r²SCAN, from cells of slightly less and more volume with the shape and atoms relaxed, at 0 K", "program": "dft", "known_error": "In our tests of r²SCAN on nine mostly stiff crystals without moments, the gap's dE/d ln V was on average 1.0 eV from the measured one and its dE/dP 7 meV per GPa, though a soft crystal's error per GPa can be many times that."}, "notes": ["The remaining notes are on the crystal's structure and ground state.", "The gap in r²SCAN is typically 20 to 30% too narrow, by our tests."], "values": {"gap_slope_with_pressure_meV_per_GPa": 28.8, "gap_slope_with_log_volume_eV": -2.17, "least_direct_gap_slope_with_log_volume_eV": -2.87, "hydrostatic_bulk_modulus_GPa": 75.4}, "structure": {"cell": {"a": 6.482, "b": 11.235, "c": 6.477, "beta": 109.46}, "sites": [["Ca", "2a", 0, 0, 0], ["Mg", "2d", 0, 0.5, 0.5], ["Mg", "4g", 0, 0.3324, 0], ["Mg", "4h", 0, 0.1666, 0.5], ["S", "4i", 0.2592, 0, 0.7395], ["S", "8j", 0.2408, 0.3267, 0.7446]], "relaxed_in": "r²SCAN", "starting_structure": "a calculated one from the Alexandria database"}, "ground_state": {"method": "r²SCAN", "program": "dft", "energy_above_hull_meV_per_atom": 22, "band_gap_eV": 3.78, "magnetic_order": "none"}, "notes_on_the_results": {"notes": ["With 2% less and more volume (steps of 0.02 in ln V), and the shape and atoms relaxed, the pressure changes by +1.57 and −1.45 GPa, which is a bulk modulus of 75.4 GPa. Each 1% of volume changes a by 0.33%, b by 0.34% and c by 0.33%, and the angles too.", "The r²SCAN gap changes by +43 meV when squeezed and by −44 meV when stretched, so dE/d ln V is −2.17 eV and dE/dP is 28.8 meV per GPa.", "The least direct gap changes by +55 meV when squeezed and by −60 meV when stretched, so its dE/d ln V is −2.87 eV and its dE/dP is 38.1 meV per GPa."]}, "run_times": {"this_property": ["r²SCAN relaxation in a fixed cell, 7 runs (12 atoms, 192 k-points): from 6 s (1 step) to 17 s (3 steps) on 16 vCPUs (AMD EPYC), summing to 78 s.", "r²SCAN single point with band energies, 3 runs (12 atoms, 36 k-points, bands at 59 k-points): 17 to 30 s each on 4 vCPUs (Intel Xeon), summing to 76 s.", "Together these used 26 vCPU-minutes."]}}